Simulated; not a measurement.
{"formula": "SnGeSi2", "space_group": "I-42d", "property": "Seebeck coefficient against doping and temperature", "of": {"carriers": "electrons"}, "method": {"name": "Boltzmann equation at a constant relaxation time, on HSE06's bands with spin–orbit coupling, as our own script fitted them to its levels and r²SCAN's", "program": "The DFT code and BoltzTraP2 26.3.1", "known_error": "In our tests on 16 doped crystals with gaps under 1 eV in r²SCAN, it missed 66 measured coefficients by 20 μV/K in the median, and nine in ten by under 70."}, "notes": ["BoltzTraP2 interpolated the bands from 372 k-points that symmetry leaves distinct, and misses further points near the edges by about 2 meV.", "Each mass is that of one parabolic band with as many electrons and the same conductivity or Seebeck coefficient. Those are of the electrons alone, and count the undoped crystal's own among them.", "The values without an axis are for grains of all orientations side by side.", "While one sign of carrier conducts, the coefficient depends on how the relaxation time changes with energy, and not on its length. The second set of values has scattering in proportion to the density of states, which in doped crystals missed measurements by more, nearly always falling short, and sometimes had the wrong sign.", "Doping only moves the Fermi level in the static crystal's bands, which is crude at 10²¹ per cm³. Phonon drag and polarons are left out, and whether the crystal can be so doped or so heated isn't calculated."], "caution": "Some of these results are doubtful; see the notes after them.", "values": {"net_doping_per_cm3": [1e+18, 1e+19, 1e+20, 1e+21], "seebeck_coefficient_microvolt_per_K": {"300 K": [-442, -255, -120, -50], "600 K": [-581, -386, -211, -94], "900 K": [-632, -466, -279, -132]}, "seebeck_coefficient_with_scattering_by_density_of_states_microvolt_per_K": {"300 K": [-355, -167, -50, -25], "600 K": [-468, -274, -112, -48], "900 K": [-500, -350, -172, -71]}, "seebeck_coefficient_by_axis_microvolt_per_K": {"a": {"300 K": [-432, -245, -112, -49], "600 K": [-570, -376, -204, -94], "900 K": [-628, -459, -274, -130]}, "c": {"300 K": [-499, -313, -147, -51], "600 K": [-622, -424, -234, -97], "900 K": [-643, -489, -296, -135]}}, "conductivity_over_relaxation_time_1e18_per_ohm_m_s": {"300 K": [0.1, 1.0, 9.9, 82], "600 K": [0.097, 0.96, 9.3, 82], "900 K": [0.094, 0.9, 8.8, 81]}, "conductivity_over_relaxation_time_by_axis_1e18_per_ohm_m_s": {"a": {"300 K": [0.14, 1.3, 12, 89], "600 K": [0.11, 1.1, 11, 89], "900 K": [0.11, 1.0, 9.9, 88]}, "c": {"300 K": [0.043, 0.46, 6.6, 67], "600 K": [0.061, 0.61, 6.7, 68], "900 K": [0.069, 0.66, 6.7, 68]}}, "undoped_seebeck_coefficient_microvolt_per_K": {"600 K": -98, "900 K": -81}, "undoped_seebeck_coefficient_with_scattering_by_density_of_states_microvolt_per_K": {"600 K": 111, "900 K": 124}, "undoped_seebeck_coefficient_by_axis_microvolt_per_K": {"a": {"600 K": -188, "900 K": -131}, "c": {"600 K": 147, "900 K": 44}}, "undoped_conductivity_over_relaxation_time_1e18_per_ohm_m_s": {"600 K": 0.00051, "900 K": 0.026}, "undoped_conductivity_over_relaxation_time_by_axis_1e18_per_ohm_m_s": {"a": {"600 K": 0.00056, "900 K": 0.027}, "c": {"600 K": 0.00041, "900 K": 0.022}}, "undoped_carriers_of_each_sign_per_cm3": {"600 K": 2800000000000000.0, "900 K": 1.5e+17}, "fermi_level_above_the_conduction_band_bottom_eV": {"300 K": [-0.06, 0.01, 0.11, 0.31], "600 K": [-0.19, -0.07, 0.07, 0.3], "900 K": [-0.36, -0.18, 0.01, 0.28]}, "conductivity_mass_in_electron_masses": {"300 K": [0.27, 0.27, 0.28, 0.35], "600 K": [0.29, 0.29, 0.3, 0.34], "900 K": [0.31, 0.31, 0.32, 0.35]}, "seebeck_mass_in_electron_masses": {"300 K": [0.67, 0.71, 0.97, 1.7], "600 K": [0.99, 1.0, 1.1, 1.7], "900 K": [1.2, 1.3, 1.3, 1.7]}, "highest_power_factor_over_relaxation_time_1e10_W_per_m_K2_s": {"300 K": 20, "600 K": 73, "900 K": 140}, "doping_at_that_power_factor_per_cm3": {"300 K": 1e+21, "600 K": 1e+21, "900 K": 1e+21}, "seebeck_coefficient_at_that_power_factor_microvolt_per_K": {"300 K": -50, "600 K": -94, "900 K": -132}, "with_a_coefficient_of_at_least_100_microvolt_per_K": {"highest_power_factor_over_relaxation_time_1e10_W_per_m_K2_s": {"300 K": 15, "600 K": 71}, "doping_at_that_power_factor_per_cm3": {"300 K": 2e+20, "600 K": 9e+20}, "seebeck_coefficient_at_that_power_factor_microvolt_per_K": {"300 K": -101, "600 K": -100}}, "gap_of_these_bands_eV": 0.97}, "structure": {"cell": {"a": 5.788, "c": 11.509}, "sites": [["Sn", "4a", 0, 0, 0], ["Ge", "4b", 0, 0, 0.5], ["Si", "8d", 0.2765, 0.25, 0.125]], "relaxed_in": "r²SCAN", "starting_structure": "a calculated one from the Alexandria database"}, "ground_state": {"method": "r²SCAN", "program": "dft", "energy_above_hull_meV_per_atom": 99, "magnetic_order": "none"}, "notes_on_the_results": {"notes": ["The bands are r²SCAN's, corrected by a fit to HSE06's own levels at 46 k-points. Near the edges the fit misses a point that is left out of it by about 2 meV, on average.", "The bands have a gap of 0.97 eV, against a gap of 0.67 eV in r²SCAN with spin–orbit coupling.", "Within 0.3 eV of their bottom, the conduction bands have minima at a point near k = (0, 0, 0.39) (2 valleys), at a point near k = (0.19, 0, 1) (4 valleys, 0.07 eV higher), at the zone-boundary point k = (0.5, 0.5, 0) (2 valleys, shared by 2 bands, 0.20 eV higher) and at the zone-boundary point k = (0, 0, 1) (one valley, shared by 2 bands, 0.29 eV higher). Here k is in the reciprocal axes of the conventional cell. Valleys with a barrier of under 15 meV between them count as one.", "The undoped crystal's own electrons and holes change the coefficient by 10 μV/K or more up to 10¹⁸ per cm³ at 900 K, and the second set's often at heavier doping and lower temperature too. Those values hang on the gap, and on giving electrons and holes the same relaxation time.", "The undoped values hang on the gap, and the coefficient above all on the assumption that electrons and holes have the same relaxation time. At 600 and 900 K the two sets disagree even in its sign, so the bands alone don't settle it. At 600 K they hold only for a perfect crystal, since a real one's defects can outnumber so few carriers. At 300 K the gap is too wide for the sums to give them.", "The highest power factor is sought among the dopings of 10¹⁷ to 10²¹ per cm³ that give the coefficient the carriers' own sign, and leave the Fermi level within 0.5 eV of the gap. At 300, 600 and 900 K it is still rising at one of those limits. At 300 and 600 K its coefficient is under 100 μV/K in size, so the carriers' own conduction of heat would leave a poor thermoelectric.", "The remaining notes are on the crystal's structure and ground state.", "At its size, the gap in r²SCAN is typically 20 to 40% too narrow, by our tests, and can be under half the real one."]}, "run_times": {"this_property": ["r²SCAN+SOC single point with band energies, 7 runs (8 atoms, 5×5×5 k-mesh): from 5 s (bands at 8 k-points) to 37 s (bands at 125 k-points) on 16 vCPUs, summing to 2.0 min.", "Gaussian-process model of a hybrid's correction to the bands, 3 runs: 2 s each on 4 vCPUs (Intel Xeon), summing to 6 s.", "HSE06+SOC single point with band energies, 2 runs (8 atoms, 32 k-points, light settings): 56 s (bands at 17 k-points) and 1.7 min (bands at 21 k-points) on 16 vCPUs (Intel Xeon).", "BoltzTraP2, band interpolation and Boltzmann transport (8 atoms, 18 bands, 372 irreducible k-points): 12 s on 4 vCPUs (Intel Xeon).", "BoltzTraP2, band interpolation and search for valleys (8 atoms, 18 bands, 372 irreducible k-points): 14 s on 4 vCPUs (Intel Xeon).", "Together these used 77 vCPU-minutes."]}}